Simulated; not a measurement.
{"formula": "SiO2", "space_group": "C2/c", "property": "Seebeck coefficient against doping and temperature", "of": {"carriers": "electrons"}, "method": {"name": "Boltzmann equation at a constant relaxation time, on HSE06's bands with spin–orbit coupling, as our own script fitted them to its levels and r²SCAN's", "program": "The DFT code and BoltzTraP2 26.3.1", "known_error": "In our only tests with gaps over 1 eV in r²SCAN, on three oxides and TiCoSb, whose gaps reach 2.2 eV, it fell short of all 14 measured coefficients, typically by a third."}, "notes": ["BoltzTraP2 interpolated the bands from 153 k-points that symmetry leaves distinct, and misses further points near the edges by about 1 meV.", "Each mass is that of one parabolic band with as many electrons and the same conductivity or Seebeck coefficient.", "The values without an axis are for grains of all orientations side by side. In so low a symmetry the axes are the conductivity's principal ones, which are found anew at each doping and temperature.", "While one sign of carrier conducts, the coefficient depends on how the relaxation time changes with energy, and not on its length. The second set of values has scattering in proportion to the density of states, which in doped crystals missed measurements by more, nearly always falling short, and sometimes had the wrong sign.", "The highest power factor is sought among the dopings of 10¹⁷ to 10²¹ per cm³ that give the coefficient the carriers' own sign, and leave the Fermi level within 0.5 eV of the gap.", "Doping only moves the Fermi level in the static crystal's bands, which is crude at 10²¹ per cm³. Phonon drag and polarons are left out, and whether the crystal can be so doped or so heated isn't calculated.", "The remaining notes are on the crystal's structure and ground state.", "The measured crystal that matches it was made under high pressure, and may be only metastable at normal pressure.", "A real form can lie above another if it is made at high pressure or temperature. DFT can also misrank two forms, as r²SCAN puts rutile above anatase, and hcp Co above bcc.", "The gap in r²SCAN is typically 20 to 30% too narrow, by our tests."], "caution": "Some of these results are doubtful; see the notes after them.", "values": {"net_doping_per_cm3": [1e+18, 1e+19, 1e+20, 1e+21], "seebeck_coefficient_microvolt_per_K": {"300 K": [-396, -206, -65, null], "600 K": [-486, -291, -119, null], "900 K": [-540, -343, -160, null]}, "seebeck_coefficient_with_scattering_by_density_of_states_microvolt_per_K": {"300 K": [-348, -164, -43, null], "600 K": [-439, -245, -85, null], "900 K": [-491, -295, -119, null]}, "seebeck_coefficient_by_axis_microvolt_per_K": {"best conducting": {"300 K": [-397, -206, -65, null], "600 K": [-486, -291, -119, null], "900 K": [-540, -343, -160, null]}, "second": {"300 K": [-396, -206, -65, null], "600 K": [-486, -291, -119, null], "900 K": [-540, -343, -160, null]}, "third": {"300 K": [-396, -206, -65, null], "600 K": [-486, -291, -119, null], "900 K": [-539, -343, -160, null]}}, "conductivity_over_relaxation_time_1e18_per_ohm_m_s": {"300 K": [0.059, 0.59, 5.7, null], "600 K": [0.058, 0.58, 5.6, null], "900 K": [0.057, 0.57, 5.6, null]}, "conductivity_over_relaxation_time_by_axis_1e18_per_ohm_m_s": {"best conducting": {"300 K": [0.06, 0.6, 5.8, null], "600 K": [0.059, 0.59, 5.7, null], "900 K": [0.058, 0.57, 5.6, null]}, "second": {"300 K": [0.059, 0.59, 5.7, null], "600 K": [0.058, 0.58, 5.6, null], "900 K": [0.057, 0.56, 5.5, null]}, "third": {"300 K": [0.059, 0.59, 5.6, null], "600 K": [0.058, 0.57, 5.6, null], "900 K": [0.056, 0.56, 5.5, null]}}, "fermi_level_above_the_conduction_band_bottom_eV": {"300 K": [-0.05, 0.02, 0.16, null], "600 K": [-0.16, -0.04, 0.15, null], "900 K": [-0.29, -0.11, 0.12, null]}, "conductivity_mass_in_electron_masses": {"300 K": [0.48, 0.48, 0.49, null], "600 K": [0.49, 0.49, 0.5, null], "900 K": [0.5, 0.5, 0.51, null]}, "seebeck_mass_in_electron_masses": {"300 K": [0.47, 0.47, 0.48, null], "600 K": [0.47, 0.47, 0.48, null], "900 K": [0.48, 0.48, 0.48, null]}, "highest_power_factor_over_relaxation_time_1e10_W_per_m_K2_s": {"300 K": 2.8, "600 K": 8.0, "900 K": 14}, "doping_at_that_power_factor_per_cm3": {"300 K": 3e+19, "600 K": 8e+19, "900 K": 1e+20}, "seebeck_coefficient_at_that_power_factor_microvolt_per_K": {"300 K": -129, "600 K": -131, "900 K": -134}, "gap_of_these_bands_eV": 7.7}, "structure": {"cell": {"a": 7.148, "b": 12.396, "c": 7.134, "beta": 119.56}, "sites": [["Si", "8f", 0.1822, 0.1415, 0.0725], ["Si", "8f", 0.216, 0.4081, 0.4588], ["O", "4c", 0.25, 0.25, 0], ["O", "4e", 0, 0.3659, 0.25], ["O", "8f", 0.0759, 0.1261, 0.5606], ["O", "8f", 0.209, 0.4617, 0.977], ["O", "8f", 0.2343, 0.3536, 0.6721]], "relaxed_in": "r²SCAN", "starting_structure": "a measured one from the Crystallography Open Database"}, "ground_state": {"method": "r²SCAN", "program": "dft", "energy_above_hull_meV_per_atom": 14, "magnetic_order": "none"}, "notes_on_the_results": {"notes": ["The bands are r²SCAN's, corrected by a fit to HSE06's own levels at 39 k-points. Near the edges the fit misses a point that is left out of it by about 1 meV, on average.", "The bands have a gap of 7.70 eV, against a gap of 6.53 eV in r²SCAN with spin–orbit coupling.", "Within 0.3 eV of their bottom, the conduction bands have minima at Γ (one valley).", "A null Seebeck coefficient at one doping is where the Fermi level would lie over 0.5 eV beyond the gap, which wasn't calculated.", "The remaining notes are on the crystal's structure and ground state.", "The crystal lies 14 meV per atom above another structure of this formula, a measured one (COD 9005017) in space group P3_221."]}, "run_times": {"this_property": ["r²SCAN+SOC single point with band energies, 4 runs (24 atoms, 40 k-points): from 12 s (bands at 9 k-points) to 54 s (bands at 109 k-points) on 16 vCPUs (AMD EPYC), summing to 2.0 min.", "Gaussian-process model of a hybrid's correction to the bands, 3 runs: 2 to 4 s each on 4 vCPUs (Intel Xeon), summing to 8 s.", "HSE06+SOC single point with band energies, 2 runs (24 atoms, 20 k-points, light settings): 1.9 min (bands at 12 k-points) and 2.1 min (bands at 18 k-points) on 16 vCPUs (AMD EPYC).", "BoltzTraP2, band interpolation and Boltzmann transport (24 atoms, 11 bands, 153 irreducible k-points): 8 s on 4 vCPUs (Intel Xeon).", "BoltzTraP2, band interpolation and search for valleys (24 atoms, 11 bands, 153 irreducible k-points): 2 s on 4 vCPUs (Intel Xeon).", "Together these used 96 vCPU-minutes."]}}